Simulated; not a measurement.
{"formula": "Tl2CdUS4", "space_group": "P2/m", "property": "refractive index and optical absorption", "method": {"name": "r²SCAN+rVV10 by independent particles, moved to HSE06's gap, without excitons, local fields, phonons or spin–orbit coupling", "program": "dft", "known_error": "In our test on PbTe, whose gap spin–orbit coupling nearly closes, this method falsely made it a solar cell of 28% efficiency."}, "notes": ["Spin–orbit coupling, which is left out, splits a partly filled f shell, and may change the gap and this spectrum markedly.", "The onsets share the error of HSE06's gap. We have no test on such magnets, and in our tests on four magnetic dioxides of actinides HSE06 missed the measured gap by 0.3 eV on average.", "The remaining notes are on the crystal's structure and ground state.", "A partly filled 5f shell has several states in r²SCAN, and a calculation can end in one that is up to 0.1 eV per atom above the lowest, with another gap and another ranking of the magnetic orders.", "The ground state's moments on uranium are the spins alone, without the orbital moments that spin–orbit coupling brings. The real moments on uranium, and their order, may be quite different, or they may vanish.", "r²SCAN puts the filled 5f levels of uranium too high and the empty ones too low, so the real gap may be much wider than r²SCAN's.", "The ground state's two gaps alone don't show whether spin–orbit coupling has inverted the bands.", "With spin–orbit coupling a gap in r²SCAN+rVV10 is usually too narrow, unless the bands are inverted, so it needn't be nearer the real one than the gap without.", "r²SCAN+rVV10 can choose the wrong magnetic order, or give one to a crystal that really has none."], "caution": "Some of these results are doubtful; see the notes after them.", "values": {"refractive_index_at_long_wavelengths": 2.64, "electronic_permittivity": 6.95, "refractive_index_at_589_nm": 2.85, "refractive_index_at_589_nm_by_polarisation": {"nearly perpendicular to the bc plane": 2.73, "at 7° from c": 2.87, "along b": 2.94}, "birefringence_at_long_wavelengths": 0.122, "birefringence_at_589_nm": 0.202, "abbe_number": null, "onset_of_direct_absorption_at_1_per_μm_eV": 2.46, "onset_above_band_gap_eV": 0.42, "onset_of_direct_absorption_at_10_per_μm_eV": 2.84, "direct_absorption_at_589_nm_per_μm": 0, "efficiency_of_an_ideal_solar_cell_0.5_μm_thick_by_direct_absorption_percent": 11.8}, "structure": {"cell": {"a": 6.688, "b": 4.034, "c": 7.866, "beta": 107.88}, "sites": [["Tl", "1a", 0, 0, 0], ["Tl", "1e", 0.5, 0.5, 0], ["Cd", "1f", 0, 0.5, 0.5], ["U", "1g", 0.5, 0, 0.5], ["S", "2m", 0.2374, 0, 0.6975], ["S", "2n", 0.2726, 0.5, 0.2949]], "relaxed_in": "r²SCAN+rVV10", "starting_structure": "a calculated one from the Alexandria database"}, "ground_state": {"method": "r²SCAN+rVV10", "program": "dft", "energy_above_hull_meV_per_atom": 25, "magnetic_order": "ferromagnetic", "kind_of_order_is_decided_in_this_method": false}, "notes_on_the_results": {"notes": ["Spin–orbit coupling takes much of r²SCAN+rVV10's gap, so this spectrum, which lacks it, may be far from the real one.", "Every transition is moved up by 1.50 eV, which makes the least direct gap 2.18 eV, as in HSE06. The band gap in HSE06 is 2.05 eV, and without phonons nothing is absorbed between the two.", "The transition across r²SCAN+rVV10's least direct gap, at Γ, is forbidden or nearly so: its Kane energy 2|p|²/m is under 0.01 eV. The first transition at that point whose mean Kane energy is 1 eV or more lies 1.95 eV higher.", "Some polarisation reaches 1 per μm at 2.44 eV, and at 2.56 eV all of them do, a spread of 0.12 eV. The first polarisation lies along b and the last at 6° from c, 90° apart.", "Up to 9 eV, the mean ε₂, smoothed by 0.1 eV, has peaks of 3.2 at 2.9 eV and 13 at 6.1 eV.", "The mean index rises by 0.2876 from 656 to 486 nm, for an Abbe number of 6.4, which doesn't count, since the crystal absorbs at or near those wavelengths.", "Sunlight (AM1.5G) offers 13.6 mA/cm² above the band gap of 2.05 eV, of which a film 500 nm thick on a mirror, with no reflection at its front, absorbs 7.4 by direct transitions. With only the radiative loss of a perfect absorber with that gap, a film's efficiency would be 11.8%. That is as uncertain as the absorption near the edge.", "The shift exceeds the gap that it corrects, so the strength of the absorption near the edge is uncertain. Where that absorption is strong, the index is uncertain too, even at long wavelengths. In a magnet one shift for all transitions is crude, and those within an ion's own shell, which colour many such crystals, are missing. With Tl and uranium, spin–orbit coupling could lower the edge by anything from almost nothing to about 1.2 eV, and no value from this spectrum is corrected for that. If p, d or f levels of Tl and uranium form a band edge, spin–orbit coupling mixes them, which can brighten a weak or forbidden transition, though not one that parity forbids, and can shrink the spread between polarisations. r²SCAN+rVV10 misplaces the f levels of uranium, so the transitions from or to them are unreliable.", "The remaining notes are on the crystal's structure and ground state.", "The magnetic order is undecided, since the states that were compared may fill their orbitals differently.", "The gap depends on the magnetic order: on the k-points of the final runs in r²SCAN+rVV10, an order with opposed spins at +16.0 meV per U has a gap about 0.4 eV wider than the given order's."]}, "run_times": {"this_property": ["HSE06 single point with band energies, 2 runs (8 atoms, 45 k-points, bands at 9 k-points, spin-polarised): 3.5 to 4.2 min each on 16 vCPUs (Intel Xeon).", "PBEsol+U single point, 3 runs (8 atoms, 12 k-points, spin-polarised): 11 to 52 s each on 4 vCPUs (Intel Xeon), summing to 98 s.", "PBEsol+U search for the lowest filling of the orbitals (8 atoms, 12 k-points, spin-polarised, light settings): 2.6 min on 4 vCPUs (Intel Xeon).", "r²SCAN+rVV10 single point with independent-particle optics, 2 runs (8 atoms, 240 k-points, spin-polarised): 4.2 min (1 k-point for the optics, 25 empty bands) and 5.9 min (50 empty bands, k·p interpolation between the k-points) on 16 vCPUs (Intel Xeon).", "Together these used 5.0 vCPU-hours."]}}